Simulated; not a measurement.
{"formula": "SnO2", "space_group": "P4_2/mnm", "property": "a dopant's or impurity's charge states, levels and formation energy", "of": {"defect": "Fe on Sn's site"}, "series": ["Guests on Sn's site in SnO2 (P4_2/mnm)", "Fe on Sn's site in different crystals"], "results": {"r²SCAN": {"method": {"name": "r²SCAN supercell at one k-point, searched from several starting structures in PBEsol, corrected for its size, and set against HSE06's band edges", "program": "VASP 6.6.1 for the supercells and the alignment of the band edges, and our DFT code for the host's permittivities, gap in HSE06 and competing phases, with our own scripts for the search, the relaxations and the size correction", "known_error": "As it's run here, against 45 measured levels of 3d metals on a site (19 in Si or Ge), this method was 0.21 eV off on average, or 17% of the gap (101% at worst), and mostly too high, where guessing mid-gap is 24% off. Any that it didn't find in the gap (8) count as at its edge. That missed our pass mark, since it often mistook the change from one guest to another. As it's run here, 30 levels of 3d metals were 0.19 eV from measured ones on average, or 22% of their mean depth, and mostly too high. Any that it didn't find in the gap (1) count as at its edge. The tests of the method as it's run here weren't blind: the calculation, and our rules for which values count, were refined after results on those cases had been seen, though nothing was fitted to them. With earlier builds and no larger supercell, a blind test passed our mark on 28 levels of Ti to Cu, nearly all in tetrahedral semiconductors, whose depths were 0.18 eV from measured ones on average (21% of the mean depth), though both in gaps of over 3.5 eV were 0.8 eV too high. Formation energies were checked only for 8 interstitial 3d metals in Si, and were 0.43 eV (16%) from measured ones on average, and mostly too low.", "formation_energies": "They are VASP's, and aren't shifted to our DFT code's, since no repeat in that code gave one. Only one of the host's elements is set by our DFT code's formation energy of the host. VASP's PAW files here are lighter, and on 247 binary compounds such files' formation energies differed from our DFT code's by 2% on average, but by up to 0.6 eV an ion in oxides."}, "values": {"stable_charges": null, "transition_levels": null, "formation_energy_with_fermi_level_at_valence_band_top_eV": null, "formation_energy_with_fermi_level_in_mid_gap_eV": null}}, "HSE06": {"method": {"name": "HSE06 supercell at one k-point, with the atoms relaxed from where r²SCAN left them after a search in PBEsol, and also from where the other hybrid did, and corrected for its size", "program": "Our DFT code, after the semilocal runs in VASP 6.6.1, with our own scripts for the search, the relaxations and the size correction", "known_error": "As it's run here, against 45 measured levels of 3d metals on a site (19 in Si or Ge), this method was 0.18 eV off on average, or 16% of the gap (101% at worst), where guessing mid-gap is 24% off. Any that it didn't find in the gap (7) count as at its edge. That missed our pass mark, since it often mistook the change from one guest to another. As it's run here, 30 levels of 3d metals were 0.18 eV from measured ones on average, or 21% of their mean depth. Any that it didn't find in the gap (5) count as at its edge. The tests of the method as it's run here weren't blind: the calculation, and our rules for which values count, were refined after results on those cases had been seen, though nothing was fitted to them."}, "values": {"stable_charges": null, "transition_levels": null}}, "DD-RSH-CAM": {"method": {"name": "DD-RSH-CAM supercell at one k-point, with the atoms relaxed from where r²SCAN left them after a search in PBEsol, and also from where the other hybrid did, and corrected for its size", "program": "Our DFT code, after the semilocal runs in VASP 6.6.1, with our own scripts for the search, the relaxations and the size correction", "known_error": "As it's run here, against 42 measured levels of 3d metals on a site (19 in Si or Ge), this method was 0.23 eV off on average, or 19% of the gap (89% at worst), where guessing mid-gap is 24% off. Any that it didn't find in the gap (7) count as at its edge. That missed our pass mark, since it often mistook the change from one guest to another. It gave no value for 3 more. As it's run here, 27 levels of 3d metals were 0.44 eV from measured ones on average, or 51% of their mean depth. We count that as a miss. Any that it didn't find in the gap (7) count as at its edge. It gave no value for 3 more, which may be the harder ones. The tests of the method as it's run here weren't blind: the calculation, and our rules for which values count, were refined after results on those cases had been seen, though nothing was fitted to them."}, "values": {"stable_charges": null, "transition_levels": null}}}, "explaining_quantities": {"about": "These are for the first supercell, and the charges that came out stable, except those whose energy is only an estimate. Each functional relaxes from the last one's structure, and stops once it's predicted to gain under 8 meV more (16 in r²SCAN, after its first step), so distances may be a few hundredths of an Å off its own minimum, or still the last one's. One k-point can split bonds that should be equal, by as much as 6% for a soft centre in a narrow gap, and so a splitting of that size doesn't show a real distortion. A guest's move off its site may be false too. Orbitals are Kohn–Sham ones at the supercell's one k-point, which misses the band edges, and count from that functional's own valence-band top with no correction for the cell's charge, so they aren't transition levels. The nearest atoms needn't all be bonded.", "host_band_edges_on_r²SCAN's_structure_with_the_mean_potentials_aligned": {"r²SCAN": {"valence_band_top_eV": 0.0, "conduction_band_bottom_eV": 1.8}, "HSE06": {"valence_band_top_eV": -0.92, "conduction_band_bottom_eV": 1.93}}, "r²SCAN": {"moments_and_shares": "within VASP's atomic spheres", "nearest_atoms_of_the_replaced_atom_Å": {"O": [2.06, 2.06, 2.07, 2.07, 2.07, 2.07]}, "by_charge": {"+1": {"is_settled": false, "nearest_atoms_Å": {"O": [1.89, 1.89, 1.89, 1.89, 1.93, 1.93]}, "guest_off_its_site_Å": 0.0, "largest_move_of_a_host_atom_Å": 0.18, "the_cell's_moment_μB": 3, "moment_on_the_guest_μB": 2.66, "highest_filled_orbital": {"eV": -0.08, "percent_on_the_guest": 0}, "lowest_empty_orbital": {"eV": 0.73, "percent_on_the_guest": 82}}, "0": {"is_settled": false, "nearest_atoms_Å": {"O": [1.92, 1.92, 1.93, 1.93, 1.93, 1.93]}, "guest_off_its_site_Å": 0.0, "largest_move_of_a_host_atom_Å": 0.14, "the_cell's_moment_μB": 2, "moment_on_the_guest_μB": 1.86, "highest_filled_orbital": {"percent_on_the_guest": 83}, "lowest_empty_orbital": {"eV": 1.79, "percent_on_the_guest": 84}}, "-1": {"is_settled": false, "no_atom_moved_in_this_functional": true, "nearest_atoms_Å": {"O": [2.03, 2.03, 2.03, 2.03, 2.03, 2.03]}, "guest_off_its_site_Å": 0.0, "largest_move_of_a_host_atom_Å": 0.04, "the_cell's_moment_μB": 5, "moment_on_the_guest_μB": 4.17, "highest_filled_orbital": {"eV": 0.48, "percent_on_the_guest": 36}, "lowest_empty_orbital": {"eV": 2.54, "percent_on_the_guest": 92}}}}, "HSE06": {"moments_and_shares": "Hirshfeld's and Voronoi's, in our DFT code", "nearest_atoms_of_the_replaced_atom_Å": {"O": [2.06, 2.06, 2.06, 2.06, 2.06, 2.06]}, "by_charge": {"+2": {"is_settled": false, "nearest_atoms_Å": {"O": [1.81, 1.86, 1.87, 1.87, 1.87, 2.03]}, "guest_off_its_site_Å": 0.15, "largest_move_of_a_host_atom_Å": 0.21, "the_cell's_moment_μB": 4, "moment_on_the_guest_μB": 2.86, "highest_filled_orbital": {"eV": -0.21, "percent_on_the_guest": 0}, "lowest_empty_orbital": {"eV": 1.54, "percent_on_the_guest": 4}}, "+1": {"is_settled": false, "nearest_atoms_Å": {"O": [1.89, 1.89, 1.89, 1.89, 1.93, 1.93]}, "guest_off_its_site_Å": 0.0, "largest_move_of_a_host_atom_Å": 0.18, "the_cell's_moment_μB": 3, "moment_on_the_guest_μB": 3.04, "highest_filled_orbital": {"eV": -0.09, "percent_on_the_guest": 0}, "lowest_empty_orbital": {"eV": 1.7, "percent_on_the_guest": 31}}, "0": {"is_settled": false, "nearest_atoms_Å": {"O": [1.88, 1.88, 2.01, 2.01, 2.03, 2.03]}, "guest_off_its_site_Å": 0.0, "largest_move_of_a_host_atom_Å": 0.18, "the_cell's_moment_μB": 4, "moment_on_the_guest_μB": 3.66, "highest_filled_orbital": {"eV": 0.12, "percent_on_the_guest": 16}, "lowest_empty_orbital": {"eV": 1.75, "percent_on_the_guest": 33}}, "-1": {"is_settled": false, "nearest_atoms_Å": {"O": [2.04, 2.04, 2.04, 2.04, 2.05, 2.05]}, "guest_off_its_site_Å": 0.0, "largest_move_of_a_host_atom_Å": 0.04, "the_cell's_moment_μB": 5, "moment_on_the_guest_μB": 4.28, "highest_filled_orbital": {"eV": 0.16, "percent_on_the_guest": 17}, "lowest_empty_orbital": {"eV": 3.98, "percent_on_the_guest": 0}}}}, "DD-RSH-CAM": {"moments_and_shares": "Hirshfeld's and Voronoi's, in our DFT code", "nearest_atoms_of_the_replaced_atom_Å": {"O": [2.06, 2.06, 2.06, 2.06, 2.07, 2.07]}, "by_charge": {"+2": {"is_settled": false, "nearest_atoms_Å": {"O": [1.93, 1.93, 1.93, 1.93, 2.06, 2.06]}, "guest_off_its_site_Å": 0.0, "largest_move_of_a_host_atom_Å": 0.14, "the_cell's_moment_μB": 6, "moment_on_the_guest_μB": 4.2, "highest_filled_orbital": {"eV": -0.22, "percent_on_the_guest": 0}, "lowest_empty_orbital": {"eV": 2.13, "percent_on_the_guest": 17}}, "+1": {"is_settled": false, "nearest_atoms_Å": {"O": [1.91, 1.93, 2.02, 2.03, 2.18, 2.2]}, "guest_off_its_site_Å": 0.25, "largest_move_of_a_host_atom_Å": 0.14, "the_cell's_moment_μB": 7, "moment_on_the_guest_μB": 4.45, "highest_filled_orbital": {"eV": -0.14, "percent_on_the_guest": 0}, "lowest_empty_orbital": {"eV": 3.63, "percent_on_the_guest": 3}}, "0": {"is_settled": false, "nearest_atoms_Å": {"O": [1.94, 2.04, 2.04, 2.04, 2.04, 2.21]}, "guest_off_its_site_Å": 0.15, "largest_move_of_a_host_atom_Å": 0.14, "the_cell's_moment_μB": 6, "moment_on_the_guest_μB": 4.46, "highest_filled_orbital": {"eV": -0.03, "percent_on_the_guest": 0}, "lowest_empty_orbital": {"eV": 3.98, "percent_on_the_guest": 2}}, "-1": {"is_settled": false, "nearest_atoms_Å": {"O": [2.05, 2.05, 2.05, 2.05, 2.06, 2.06]}, "guest_off_its_site_Å": 0.0, "largest_move_of_a_host_atom_Å": 0.04, "the_cell's_moment_μB": 5, "moment_on_the_guest_μB": 4.47, "highest_filled_orbital": {"eV": 0.06, "percent_on_the_guest": 0}, "lowest_empty_orbital": {"eV": 5.32, "percent_on_the_guest": 1}}}}}, "structure": {"host": {"relaxed_in": "r²SCAN", "relaxed_by": "our DFT code", "cell": {"a": 4.759, "c": 3.201}, "sites": [["Sn", "2a", 0, 0, 0], ["O", "4f", 0.3059, 0.3059, 0]], "starting_structure": "a measured one from the Crystallography Open Database"}, "defect_in_r²SCAN": {"supercell_vectors_Å": [[9.519, 0.0, 0.0], [0.0, 9.519, 0.0], [0.0, 0.0, 9.603]], "the_16_nearest_atoms_from_the_guest_by_charge_Å": {"+1, not settled": [["O", 0.87, -0.87, -1.43], ["O", -0.87, 0.87, 1.43], ["O", 0.87, -0.87, 1.44], ["O", -0.87, 0.87, -1.44], ["O", 1.36, 1.36, 0.0], ["O", -1.36, -1.37, 0.0], ["Sn", 0.0, 0.0, -3.18], ["Sn", 0.0, 0.0, 3.18], ["O", 1.47, -3.32, 0.0], ["O", -3.32, 1.47, 0.0], ["O", 3.32, -1.47, 0.0], ["O", -1.47, 3.32, 0.0], ["Sn", 2.35, 2.35, 1.6], ["Sn", -2.35, -2.35, 1.6], ["Sn", 2.35, 2.35, -1.6], ["Sn", -2.35, -2.35, -1.6]], "0, not settled": [["O", 1.35, 1.36, 0.0], ["O", -1.36, -1.36, 0.0], ["O", -0.88, 0.88, 1.48], ["O", 0.88, -0.88, 1.48], ["O", 0.88, -0.88, -1.48], ["O", -0.88, 0.88, -1.48], ["Sn", 0.0, 0.0, -3.16], ["Sn", 0.0, 0.0, 3.16], ["O", 1.46, -3.33, 0.0], ["O", 3.33, -1.47, 0.0], ["O", -1.47, 3.33, 0.0], ["O", -3.33, 1.47, 0.0], ["Sn", 2.34, 2.34, -1.59], ["Sn", 2.34, 2.34, 1.59], ["Sn", -2.34, -2.34, -1.59], ["Sn", -2.34, -2.34, 1.59]], "-1, not settled": [["O", 0.91, -0.91, -1.56], ["O", -0.91, 0.91, 1.56], ["O", 0.91, -0.91, 1.57], ["O", -0.91, 0.91, -1.57], ["O", 1.44, 1.44, 0.0], ["O", -1.44, -1.43, 0.0], ["Sn", 0.0, 0.0, 3.17], ["Sn", 0.0, 0.0, -3.16], ["O", 1.47, -3.33, 0.0], ["O", -3.33, 1.47, 0.0], ["O", 3.33, -1.47, 0.0], ["O", -1.47, 3.33, 0.0], ["Sn", 2.35, 2.35, 1.58], ["Sn", -2.35, -2.35, 1.58], ["Sn", -2.35, -2.35, -1.58], ["Sn", 2.35, 2.35, -1.58]]}}}, "notes": {"on all the methods": ["Charges from +2 to −4 were calculated, in a supercell of 72 atoms whose images lie 9.5 Å apart. There, at one mean-value k-point, away from Γ, VASP relaxed 38 defect structures with PBEsol, and then, with r²SCAN, the best at each charge that the defect held. A relaxation stops, often at its first step in the second functional, once it is predicted to gain under 4 meV more in the first or 8 meV in the second (16 after its first step), and that gain is counted. One that runs out of steps may have up to 50 meV left. The size correction (after Kumagai and Oba) uses a static permittivity of 9.6 to 12.0 by axis.", "Only the nearest neighbours are listed, so longer bonds may be left out.", "Every value leaves out spin–orbit coupling, which in r²SCAN hardly changes the host's gap.", "The host was relaxed with its symmetry kept. On a coarser k-mesh that both codes took, VASP's gap with the supercell's PAW files differs from our DFT code's in HSE06 by −0.016 eV (−0.5%), and in DD-RSH-CAM by −0.038 eV (−0.9%).", "DD-RSH-CAM's share of exact exchange comes from the electronic permittivity in r²SCAN, and wasn't made self-consistent. Fitted to the screening in the random-phase approximation on r²SCAN's bands, its inverse range is 1.46 Å⁻¹.", "The search can miss a lower structure. In the quickest 59 settled defects of a random sample, twelve further random starting structures at each charge that they held lowered the least energy at some Fermi level by over 0.1 eV in 8, in r²SCAN's first supercell, and by up to 1.3 eV (26% of that gap). This record's search had no such random structures.", "To scale any error here, 0.1 eV is 3.5% of this crystal's gap in HSE06. The tests and other runs of ours that the methods' notes cite mostly used earlier builds of the programs."], "on r²SCAN": ["At a charge of +2, HSE06's search found another spin lower, by up to 2.74 eV. That may not have been run or counted in r²SCAN, so its energy there may be too high, and a level wrong or missing.", "The band edges are HSE06's, by our DFT code, 2.9 eV apart, with the top placed by VASP. Aligned by the mean electrostatic potential, HSE06's valence-band top lies 0.92 eV below r²SCAN's, and its conduction-band bottom 0.13 eV above r²SCAN's, whose gap is 1.80 eV with the supercell's settings. Unless it is said below, a deep level stays put while those edges move, so its depth changes by that edge's shift.", "The defect's levels aren't settled, since at a charge of −2 a run didn't finish or didn't settle.", "The study goes on without counting those runs of the defect, so none of the numbers below is settled. That leaves no calculated state at a charge of −2, though one there may be stable. It may lie far lower, so any formation energy below may be far too high, and any charge beyond those that were calculated is a guess. As the Fermi level rises through the gap, the defect's charge goes from +1 to 0, then −1. (+1/0) lies 1.31 eV above the valence-band top and 1.54 eV below the conduction-band bottom. (0/−1) lies 1.66 eV above the valence-band top and 1.19 eV below the conduction-band bottom.", "At a charge of −1, with five unpaired electrons and 86% of the atoms' spin on one Fe, it has 6 O at 2.03 Å, where Sn had 6 O at 2.06 Å. At a charge of 0, with two unpaired electrons and 93% of the atoms' spin on one Fe, it has 6 O at 1.93 Å, where Sn had 6 O at 2.06 Å. At a charge of +1, with three unpaired electrons and 89% of the atoms' spin on one Fe, it has 6 O at 1.89 to 1.93 Å, where Sn had 6 O at 2.06 Å.", "Formation energy, not settled: 1.67 eV with the Fermi level in mid-gap (0.37 eV at the valence-band top and 0.48 eV at the conduction-band bottom), under the conditions of growth that favour the defect most, with chemical potentials, counted from the elements at 0 K, of −2.59 eV for Fe and −3.41 eV for Sn, in equilibrium with O₂ gas at 1000 K and 1 bar and solid Fe₂O₃ from the Materials Project.", "At a charge of +1 the defect can capture an electron from the conduction-band bottom, which frees 1.54 eV. Its luminescence isn't settled, since its levels aren't, so these numbers are only for information. The atoms then move, by 1.0 amu^½ Å in mass-weighted distance, and give 0.53 eV to phonons, so the emission peaks at 1.01 eV. Of that relaxation, 0.28 eV is the correction for the cell's size, mostly for the ions' polarisation beyond it. The motion and its forces are only those within the cell. By the forces that set off that motion, the phonons' mean energy is 67 meV, and so the Huang–Rhys factor is 7.9. That makes the band 0.44 eV wide at half its height in the cold, and 0.48 eV at 300 K. The two states' parabolas cross 0.49 eV up, which is the classical barrier to capture without light. Any error in HSE06's gap passes into these energies.", "At a charge of −2 at least one starting structure didn't settle, or moved atoms too far out for this cell, and is left out. Where Fe has a partly filled d or f shell, its levels are less sure, since r²SCAN misplaces such a shell. The spin isn't settled, since with four unpaired electrons the charge of 0 lies only about 0.05 eV higher than with two. At a charge of +2 a state with four unpaired electrons lay lowest in PBEsol, but had some of its charge in a band. So the one that was kept, with no unpaired electrons, may be an excited state, and that charge more stable than it seems.", "The chemical potentials rest on energies at 0 K in r²SCAN, by our DFT code, of the elements, the host and any competing phases, each relaxed within its symmetry and searched for lower magnetic states in small cells. Those phases were picked from lists of known and predicted crystals by earlier calculations and learned potentials' estimates, so one may have been missed. Unmeasured cells that seem to be only the host with a little of the guest weren't counted."], "on HSE06": ["The defect's levels aren't settled, since at a charge of −2 a run didn't finish or didn't settle. The study goes on without counting those runs of the defect, so none of the numbers below is settled. That leaves no calculated state at a charge of −2, though one there may be stable. It may lie far lower, so any formation energy below may be far too high, and any charge beyond those that were calculated is a guess.", "Our DFT code then relaxed the perfect cell and eleven of the defect's structures in HSE06, on the same lattice. The perfect cell's atoms hardly moved. The valence-band top and the gap of 2.86 eV are HSE06's by our DFT code for the crystal's own cell, whose atoms were relaxed likewise, but on a k-mesh and with its symmetry kept. That widened the gap by 0.01 eV.", "At each structure's end our DFT code searched for a lower electronic state, with the net spin free. The atoms were held in that search, so it can miss a state that is lower only once they have moved. At a charge of +2 the state that counts is that search's, with four unpaired electrons, and lies 2.74 eV below the state with no net spin from which the search began, which is part of its gain on relaxing.", "At a charge of +2 the defect was also relaxed from the structure and spin that it has in DD-RSH-CAM, which gave no clearly lower state that it holds tightly. At a charge of +1 the defect was also relaxed from the structure and spin that it has in DD-RSH-CAM, which gave no clearly lower state that it holds tightly. At a charge of 0 the defect was also relaxed from the structure and spin that it has in DD-RSH-CAM, which gave no clearly lower state that it holds tightly.", "As the Fermi level rises through the gap, the defect's charge goes from +2 to +1, then 0, then −1. (+2/+1) lies 0.01 eV above the valence-band top and 2.86 eV below the conduction-band bottom. (+1/0) lies 0.65 eV above the valence-band top and 2.22 eV below the conduction-band bottom. (0/−1) lies 0.91 eV above the valence-band top and 1.96 eV below the conduction-band bottom.", "Counting from the valence-band top, the study from r²SCAN's energies, in HSE06's gap of 2.85 eV on r²SCAN's structure, has (+1/0) at 1.31 eV; (0/−1) at 1.66 eV.", "At a charge of −1, with five unpaired electrons and 86% of the atoms' spin on one Fe, it has 6 O at 2.05 Å, where Sn had 6 O at 2.06 Å. At a charge of 0, with four unpaired electrons and 89% of the atoms' spin on one Fe, it has 6 O at 1.88 to 2.03 Å, where Sn had 6 O at 2.06 Å. At a charge of +1, with three unpaired electrons and 93% of the atoms' spin on one Fe, it has 6 O at 1.89 to 1.93 Å, where Sn had 6 O at 2.06 Å. At a charge of +2, with four unpaired electrons and 68% of the atoms' spin on one Fe, it has 6 O at 1.81 to 2.03 Å, where Sn had 6 O at 2.06 Å.", "In HSE06 some of the charge is in a band at a charge of −4, so that state is left out.", "The defect's own relaxation in HSE06 gained 2.78 eV at +2, 0.01 eV at +1, 0.01 eV at 0 and 0.02 eV at −1.", "At a charge of 0 the defect can capture an electron from the conduction-band bottom, which frees 1.96 eV. Its luminescence isn't settled, since its levels aren't, so these numbers are only for information. The atoms then move, by 1.5 amu^½ Å in mass-weighted distance, and give 1.01 eV to phonons, so the emission peaks at 0.94 eV. Of that relaxation, 0.32 eV is the correction for the cell's size, mostly for the ions' polarisation beyond it. The motion and its forces are only those within the cell. By the forces that set off that motion, the phonons' mean energy is 76 meV, and so the Huang–Rhys factor is 13. That makes the band 0.65 eV wide at half its height in the cold, and 0.69 eV at 300 K. The two states' parabolas cross 0.22 eV up, which is the classical barrier to capture without light. Any error in HSE06's gap passes into these energies.", "At a charge of −2 at least one starting structure didn't settle, or moved atoms too far out for this cell, and is left out. Where Fe has a partly filled d or f shell, its levels are less sure, since its starting structures and spins come from semilocal functionals, and a hybrid too can misplace such a shell. That near the valence-band top, and at so high a charge, (+2/+1) may not lie in the gap at all, given the error of the correction for the cell's size."], "on DD-RSH-CAM": ["The defect's levels aren't settled, since at a charge of −2 a run didn't finish or didn't settle. The study goes on without counting those runs of the defect, so none of the numbers below is settled. That leaves no calculated state at a charge of −2, though one there may be stable. It may lie far lower, so any formation energy below may be far too high, and any charge beyond those that were calculated is a guess.", "Our DFT code then relaxed the perfect cell and eleven of the defect's structures in DD-RSH-CAM, on the same lattice. The perfect cell's atoms moved by up to 0.01 Å, which gained 0.02 eV, and the defect's structures were given the same moves beforehand. The valence-band top and the gap of 4.14 eV are DD-RSH-CAM's by our DFT code for the crystal's own cell, whose atoms were relaxed likewise, but on a k-mesh and with its symmetry kept. That widened the gap by 0.02 eV. DD-RSH-CAM's share of exact exchange falls from 100% at short range to 24% at long range, which is the inverse of the crystal's electronic permittivity, and is half way between at 0.3 Å.", "At each structure's end our DFT code searched for a lower electronic state, with the net spin free. The atoms were held in that search, so it can miss a state that is lower only once they have moved. At a charge of +2 the state that counts is that search's, with six unpaired electrons, and lies 5.80 eV below the state with no net spin from which the search began, which is part of its gain on relaxing. At a charge of +1 the state that counts is that search's, with seven unpaired electrons, and lies 0.94 eV below the state with three unpaired electrons from which the search began, which is part of its gain on relaxing. At a charge of 0 the state that counts is that search's, with six unpaired electrons, and lies 0.04 eV below the state with four unpaired electrons from which the search began, which is part of its gain on relaxing.", "At a charge of +2 the defect was also relaxed from the structure and spin that it has in HSE06, which gave no clearly lower state that it holds tightly. At a charge of +1 the defect was also relaxed from the structure and spin that it has in HSE06, which gave no clearly lower state that it holds tightly. At a charge of 0 the defect was also relaxed from the structure and spin that it has in HSE06, which gave no clearly lower state that it holds tightly.", "As the Fermi level rises through the gap, the defect's charge goes from +2 to +1, then 0, then −1. (+2/+1) lies 0.11 eV above the valence-band top and 4.03 eV below the conduction-band bottom. (+1/0) lies 1.57 eV above the valence-band top and 2.57 eV below the conduction-band bottom. (0/−1) lies 1.92 eV above the valence-band top and 2.22 eV below the conduction-band bottom.", "Counting from the valence-band top, the study from r²SCAN's energies, in HSE06's gap of 2.9 eV, has (+1/0) at 1.31 eV; (0/−1) at 1.66 eV. That puts (+1/0) 1.54 eV and (0/−1) 1.19 eV below HSE06's conduction-band bottom.", "At a charge of −1, with five unpaired electrons and 89% of the atoms' spin on one Fe, it has 6 O at 2.05 Å, where Sn had 6 O at 2.06 Å. At a charge of 0, with six unpaired electrons and 74% of the atoms' spin on one Fe, it has 6 O at 1.94 to 2.21 Å, where Sn had 6 O at 2.06 Å. At a charge of +1, with seven unpaired electrons and 63% of the atoms' spin on one Fe, it has 6 O at 1.91 to 2.20 Å, where Sn had 6 O at 2.06 Å. At a charge of +2, with six unpaired electrons and 64% of the atoms' spin on one Fe, it has 6 O at 1.93 to 2.06 Å, where Sn had 6 O at 2.06 Å.", "In DD-RSH-CAM some of the charge is in a band at a charge of −4, so that state is left out.", "The defect's own relaxation in DD-RSH-CAM gained 5.91 eV at +2, 2.02 eV at +1, 1.11 eV at 0 and 0.04 eV at −1.", "At a charge of 0 the defect can capture an electron from the conduction-band bottom, which frees 2.22 eV. Its luminescence isn't settled, since its levels aren't, so these numbers are only for information. The atoms then move, by 3.0 amu^½ Å in mass-weighted distance, and give 1.38 eV to phonons, so the emission peaks at 0.84 eV. Of that relaxation, 0.33 eV is the correction for the cell's size, mostly for the ions' polarisation beyond it. The motion and its forces are only those within the cell. By the forces that set off that motion, the phonons' mean energy is 50 meV, and so the Huang–Rhys factor is 28. That makes the band 0.62 eV wide at half its height in the cold, and 0.71 eV at 300 K. The two states' parabolas cross 0.13 eV up, which is the classical barrier to capture without light. Any error in DD-RSH-CAM's gap passes into these energies.", "At a charge of −2 at least one starting structure didn't settle, or moved atoms too far out for this cell, and is left out. Where Fe has a partly filled d or f shell, its levels are less sure, since its starting structures and spins come from semilocal functionals, and a hybrid too can misplace such a shell. That near the valence-band top, and at so high a charge, (+2/+1) may not lie in the gap at all, given the error of the correction for the cell's size."]}, "run_times": ["HSE06 single point, with a search for lower states, in our DFT code (72 atoms): 282 s on 8 vCPUs (AMD EPYC).", "HSE06 relaxation, with a search for lower states, in our DFT code (72 atoms): 135 s on 8 vCPUs (AMD EPYC).", "HSE06 band edges of the host in our DFT code (6 atoms): 7 s on 16 vCPUs (AMD EPYC).", "HSE06 relaxation of the host's own cell in our DFT code (6 atoms): 16 s on 8 vCPUs (AMD EPYC).", "HSE06 band edges of the host in our DFT code (6 atoms): 15 s on 8 vCPUs (AMD EPYC).", "HSE06 relaxation, with a search for lower states, in our DFT code, 11 runs (72 atoms): 18 to 72 s each on one H200.", "DD-RSH-CAM single point, with a search for lower states, in our DFT code (72 atoms): 334 s on 8 vCPUs (AMD EPYC).", "DD-RSH-CAM relaxation, with a search for lower states, in our DFT code (72 atoms): 217 s on 8 vCPUs (AMD EPYC).", "DD-RSH-CAM band edges of the host in our DFT code (6 atoms): 11 s on 16 vCPUs (AMD EPYC).", "DD-RSH-CAM relaxation of the host's own cell in our DFT code (6 atoms): 16 s on 8 vCPUs (AMD EPYC).", "DD-RSH-CAM band edges of the host in our DFT code (6 atoms): 15 s on 8 vCPUs (AMD EPYC).", "DD-RSH-CAM relaxation, with a search for lower states, in our DFT code, 11 runs (72 atoms): 29 to 107 s each on one H200.", "HSE06 single point, with a search for lower states, in our DFT code (72 atoms): 14 s on one H200.", "DD-RSH-CAM single point, with a search for lower states, in our DFT code (72 atoms): 22 s on one H200."]}